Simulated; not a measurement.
{"material": "amorphous Hf₀.₈Mg₀.₂O₁.₁N₀.₄₇ on GaN", "family": "amorphous insulators on GaN and silicon carbide", "design": {"channel": "GaN", "host": "Hf", "guest": "Mg", "share": 0.2, "nitrogen": 0.3}, "what": "one cell of amorphous Hf₀.₈Mg₀.₂O₁.₁N₀.₄₇", "formula": "Hf32Mg8N18O45", "method": "Quenched from the melt with the learned potential PET-MAD, which also gave the vibrations, and relaxed with its cell in r²SCAN (our DFT code). The gap with vibrations is from one snapshot, so its difference from the gap at rest is noisy. A gap is at Γ. It passes over one filled level for every 20 anions, and up to as many empty ones that are spread over fewer than ten atoms. The optical permittivity is from r²SCAN in VASP.", "check_against_measurements": {"summary": "Barriers for holes were compared with 18 photoemission values from three groups, mostly of simple oxides on GaN. A change of insulator within one group's values was 0.63 eV off, against 1.03 eV for predicting no change, but among the metal oxides alone it was hardly better than predicting no change. Barriers for electrons failed the same check (1.6 eV off, no better than no change), and oxynitrides, the interface's own dipole and the other properties are unchecked.", "properties": {"barrier for holes": {"bar": "missed, with an error in a change of 0.63 eV, where 0.5 was allowed and predicting no change gives 1.03", "least_change_taken_as_resolved": "0.65 eV"}}, "failed": {"barrier for electrons": "an error in a change of 1.63 eV, against a bar of 0.50 and 1.60 for predicting no change"}}, "known_limit": "Against 12 measured cases on GaN and SiC, ten of this method's conduction edges were within about 0.8 eV, as often high as low. MgO's was about 3 eV too low, and that of an oxide of Al and Ti 1.5 eV too high. So a change in the barrier for electrons between insulators was no better than predicting none.", "caveats": ["By our own rule, a cell is partly crystallised if its cations' strongest Bragg peak is over half a perfect crystal's. Glassy ones have 0.15 to 0.4 of it, and some lie between.", "The hybrid's gaps of these glasses can miss those of real films by about 2 eV either way. Silica's is 9.9 eV against a measured 8.9 (Afanas'ev and Stesmans, 2000), and MgO's barriers on GaN are 2.3 eV for holes and 0.1 for electrons, against a measured 1.2 and 2.8 (Supardan and colleagues, 2019)."], "quench_ps": 13.8, "partly_crystallised": false, "density_g_cm3": 8.598, "optical_permittivity_zz": 4.756, "gap_ev": {"r2scan": 3.395, "hse06": 4.216, "dielectric_dependent_pbe0": 4.644, "dielectric_dependent_pbe0_with_vibrations": 4.293}, "cations": {"Hf": {"anions_around": 6.0, "median_bond_angstrom": 2.132}, "Mg": {"anions_around": 4.875, "median_bond_angstrom": 2.061}}, "largest_force_left_ev_angstrom": 0.039, "structure_from_learned_potential": {"lattice_angstrom": [[10.99, 0.0, 0.0], [0.0, 10.99, 0.0], [0.0, 0.0, 10.99]], "sites_fractional": [["N", 0.3511, 0.9114, 0.5903], ["Hf", 0.9469, 0.9913, 0.1245], ["Hf", 0.1937, 0.0284, 0.5757], ["O", 0.597, 0.9557, 0.6324], ["Hf", 0.6214, 0.1249, 0.7113], ["O", 0.9626, 0.3696, 0.5688], ["O", 0.6535, 0.8018, 0.4464], ["Hf", 0.1478, 0.2406, 0.0982], ["O", 0.7688, 0.6325, 0.6176], ["O", 0.7545, 0.7177, 0.24], ["Hf", 0.1388, 0.2355, 0.8111], ["O", 0.4286, 0.5009, 0.8637], ["O", 0.0514, 0.3338, 0.2681], ["O", 0.9264, 0.5474, 0.081], ["Mg", 0.139, 0.2032, 0.3611], ["Hf", 0.4717, 0.5799, 0.6955], ["O", 0.0046, 0.8377, 0.2442], ["N", 0.8157, 0.9912, 0.2864], ["Hf", 0.5779, 0.6392, 0.1422], ["N", 0.9887, 0.1453, 0.7536], ["O", 0.47, 0.0475, 0.105], ["Hf", 0.9334, 0.659, 0.2206], ["O", 0.3472, 0.4472, 0.6208], ["Mg", 0.629, 0.2916, 0.4457], ["N", 0.1011, 0.8743, 0.7073], ["O", 0.772, 0.0436, 0.8264], ["O", 0.4653, 0.2717, 0.0348], ["O", 0.3625, 0.5034, 0.2386], ["O", 0.1289, 0.8774, 0.454], ["O", 0.5742, 0.4569, 0.0925], ["Hf", 0.0526, 0.4932, 0.9453], ["Hf", 0.1397, 0.4499, 0.6081], ["Hf", 0.4105, 0.1176, 0.9446], ["N", 0.296, 0.9185, 0.2237], ["O", 0.544, 0.0153, 0.8527], ["O", 0.0036, 0.2889, 0.9649], ["O", 0.5024, 0.7651, 0.265], ["Hf", 0.7999, 0.4377, 0.6586], ["N", 0.0026, 0.9359, 0.9591], ["Hf", 0.7496, 0.1742, 0.2341], ["Mg", 0.6803, 0.9874, 0.973], ["O", 0.422, 0.6824, 0.0492], ["N", 0.3107, 0.7093, 0.4272], ["O", 0.5727, 0.2071, 0.2716], ["O", 0.7204, 0.4384, 0.4962], ["Hf", 0.015, 0.6925, 0.7525], ["Hf", 0.723, 0.6164, 0.4286], ["O", 0.8724, 0.7873, 0.4813], ["Mg", 0.3125, 0.628, 0.9123], ["Hf", 0.4497, 0.8705, 0.7566], ["Hf", 0.4171, 0.8635, 0.0858], ["O", 0.1703, 0.4333, 0.077], ["Hf", 0.944, 0.9383, 0.4218], ["Hf", 0.7271, 0.649, 0.8278], ["N", 0.344, 0.7047, 0.7351], ["Hf", 0.7369, 0.8331, 0.614], ["O", 0.7972, 0.3418, 0.2128], ["O", 0.526, 0.6364, 0.5245], ["Hf", 0.387, 0.0761, 0.2743], ["Mg", 0.1671, 0.8623, 0.9038], ["N", 0.043, 0.0991, 0.4821], ["N", 0.8038, 0.1076, 0.0615], ["N", 0.2961, 0.2476, 0.2199], ["N", 0.0951, 0.6221, 0.6045], ["Hf", 0.8467, 0.208, 0.8972], ["Hf", 0.23, 0.7553, 0.596], ["O", 0.7377, 0.3455, 0.9414], ["O", 0.8981, 0.543, 0.806], ["Hf", 0.4614, 0.3494, 0.207], ["O", 0.6429, 0.4901, 0.7645], ["Hf", 0.1894, 0.456, 0.2656], ["Hf", 0.1942, 0.7919, 0.308], ["Mg", 0.4383, 0.5534, 0.3936], ["Hf", 0.5535, 0.3824, 0.9146], ["Hf", 0.9041, 0.1802, 0.5801], ["Hf", 0.6638, 0.8815, 0.2699], ["N", 0.233, 0.168, 0.9519], ["O", 0.8438, 0.9939, 0.5886], ["N", 0.1312, 0.4161, 0.788], ["O", 0.7027, 0.6228, 0.0025], ["Hf", 0.9485, 0.9651, 0.7881], ["O", 0.8496, 0.7952, 0.7728], ["N", 0.1206, 0.6633, 0.9036], ["Hf", 0.3683, 0.2835, 0.535], ["N", 0.3462, 0.9098, 0.9209], ["N", 0.7638, 0.2569, 0.7009], ["O", 0.1176, 0.6249, 0.2551], ["O", 0.53, 0.2041, 0.5691], ["Hf", 0.4628, 0.8211, 0.4533], ["O", 0.2963, 0.1246, 0.4383], ["O", 0.4649, 0.3674, 0.4047], ["O", 0.8864, 0.5542, 0.3561], ["O", 0.0677, 0.1031, 0.1907], ["Mg", 0.7707, 0.4516, 0.0794], ["O", 0.5049, 0.2334, 0.8132], ["O", 0.2077, 0.3723, 0.4441], ["Mg", 0.8942, 0.3746, 0.3608], ["O", 0.5217, 0.9782, 0.3571], ["O", 0.2464, 0.1883, 0.6635], ["O", 0.6169, 0.8598, 0.0869], ["O", 0.8014, 0.2169, 0.4195], ["O", 0.603, 0.5487, 0.3051], ["N", 0.5926, 0.7462, 0.7562]]}, "structure_after_r2scan": {"lattice_angstrom": [[10.958, -0.041, -0.028], [-0.041, 11.102, 0.045], [-0.028, 0.045, 10.92]], "sites_fractional": [["N", 0.3518, 0.9099, 0.587], ["Hf", 0.9478, 0.9921, 0.1261], ["Hf", 0.1973, 0.028, 0.5754], ["O", 0.5974, 0.9565, 0.6332], ["Hf", 0.6202, 0.1255, 0.7111], ["O", 0.9629, 0.3691, 0.5681], ["O", 0.6515, 0.7992, 0.4467], ["Hf", 0.1475, 0.2413, 0.0978], ["O", 0.7691, 0.6318, 0.6185], ["O", 0.7561, 0.7185, 0.2385], ["Hf", 0.1393, 0.2343, 0.8096], ["O", 0.4279, 0.5002, 0.8641], ["O", 0.0501, 0.3346, 0.2685], ["O", 0.9267, 0.5454, 0.0811], ["Mg", 0.1405, 0.2049, 0.3605], ["Hf", 0.4721, 0.5817, 0.6963], ["O", 0.0036, 0.8372, 0.2439], ["N", 0.8182, 0.992, 0.2866], ["Hf", 0.5766, 0.638, 0.141], ["N", 0.9875, 0.1439, 0.7556], ["O", 0.4657, 0.0484, 0.1049], ["Hf", 0.9333, 0.6585, 0.2182], ["O", 0.3487, 0.4485, 0.6195], ["Mg", 0.6297, 0.2927, 0.4461], ["N", 0.0988, 0.8728, 0.7086], ["O", 0.7712, 0.0447, 0.8267], ["O", 0.4645, 0.2716, 0.0339], ["O", 0.3623, 0.502, 0.2376], ["O", 0.1293, 0.8776, 0.4546], ["O", 0.5726, 0.4576, 0.0908], ["Hf", 0.0525, 0.4931, 0.9434], ["Hf", 0.1407, 0.4525, 0.6076], ["Hf", 0.4085, 0.1187, 0.9438], ["N", 0.3012, 0.9168, 0.2323], ["O", 0.5419, 0.0167, 0.8527], ["O", 0.0039, 0.2897, 0.9638], ["O", 0.5037, 0.7643, 0.2625], ["Hf", 0.8006, 0.4369, 0.6603], ["N", 0.9998, 0.9319, 0.9618], ["Hf", 0.7493, 0.1755, 0.2357], ["Mg", 0.6798, 0.989, 0.9726], ["O", 0.4222, 0.6857, 0.0472], ["N", 0.3069, 0.7062, 0.4269], ["O", 0.5714, 0.207, 0.271], ["O", 0.7221, 0.4385, 0.4964], ["Hf", 0.0126, 0.6934, 0.7509], ["Hf", 0.7252, 0.6166, 0.4298], ["O", 0.8702, 0.7879, 0.4818], ["Mg", 0.3128, 0.6263, 0.9124], ["Hf", 0.4511, 0.8702, 0.7554], ["Hf", 0.4186, 0.8651, 0.0876], ["O", 0.1705, 0.433, 0.0764], ["Hf", 0.9458, 0.9378, 0.4249], ["Hf", 0.7279, 0.6492, 0.8273], ["N", 0.3455, 0.7059, 0.7361], ["Hf", 0.7347, 0.8347, 0.6138], ["O", 0.7939, 0.3422, 0.2143], ["O", 0.5224, 0.6366, 0.5238], ["Hf", 0.3912, 0.0766, 0.2769], ["Mg", 0.1659, 0.8594, 0.904], ["N", 0.0447, 0.0989, 0.483], ["N", 0.8048, 0.1083, 0.0625], ["N", 0.2961, 0.2476, 0.2205], ["N", 0.094, 0.6227, 0.605], ["Hf", 0.8471, 0.2087, 0.8979], ["Hf", 0.2296, 0.7546, 0.5957], ["O", 0.7377, 0.3449, 0.9412], ["O", 0.898, 0.5431, 0.8066], ["Hf", 0.4597, 0.3489, 0.2063], ["O", 0.6421, 0.4912, 0.7646], ["Hf", 0.1879, 0.4576, 0.2639], ["Hf", 0.1907, 0.7922, 0.3077], ["Mg", 0.4371, 0.5496, 0.3955], ["Hf", 0.5524, 0.3814, 0.9131], ["Hf", 0.9057, 0.1799, 0.5795], ["Hf", 0.669, 0.8797, 0.2706], ["N", 0.2308, 0.1666, 0.9526], ["O", 0.8449, 0.9933, 0.5886], ["N", 0.1318, 0.4141, 0.7867], ["O", 0.7039, 0.6244, 0.0032], ["Hf", 0.9475, 0.9645, 0.7898], ["O", 0.848, 0.7954, 0.7728], ["N", 0.1198, 0.6619, 0.9026], ["Hf", 0.3682, 0.2848, 0.5358], ["N", 0.3455, 0.9113, 0.9212], ["N", 0.7647, 0.2569, 0.7008], ["O", 0.1172, 0.625, 0.2533], ["O", 0.5299, 0.2045, 0.5687], ["Hf", 0.4605, 0.8178, 0.4455], ["O", 0.2979, 0.1261, 0.4396], ["O", 0.4662, 0.3669, 0.4048], ["O", 0.8875, 0.5551, 0.3556], ["O", 0.0692, 0.1034, 0.191], ["Mg", 0.7694, 0.4517, 0.0792], ["O", 0.505, 0.2334, 0.8123], ["O", 0.2081, 0.3717, 0.4447], ["Mg", 0.8941, 0.3764, 0.3622], ["O", 0.5275, 0.9774, 0.3545], ["O", 0.2492, 0.1854, 0.6663], ["O", 0.6172, 0.865, 0.0875], ["O", 0.8003, 0.2164, 0.4205], ["O", 0.6032, 0.5508, 0.3059], ["N", 0.5936, 0.7465, 0.7539]]}, "run_times": ["r²SCAN and HSE06 on the channel's crystal in our DFT code (4 atoms): 11 s on 16 vCPUs (Intel Xeon).", "melt, quench and vibrations of the glass with PET-MAD, 6 runs (103 atoms): 2,665 to 5,043 s each on 4 vCPUs (AMD EPYC).", "r²SCAN relaxation of the glass in our DFT code, 6 runs (103 atoms): 160 to 564 s each on 16 vCPUs (AMD EPYC, Intel Xeon).", "levels of the glass in our DFT code, once with HSE06 and twice with dielectric-dependent PBE0, 6 runs (103 atoms): 505 to 885 s each on 16 vCPUs (AMD EPYC, Intel Xeon).", "melt and quench of the insulator on the channel with PET-MAD, 10 runs (291 atoms): 1,194 to 2,089 s each on 16 vCPUs (AMD EPYC).", "r²SCAN relaxation of the stack in our DFT code, 10 runs (381 atoms): 440 to 851 s each on 16 vCPUs (AMD EPYC, Intel Xeon)."]}